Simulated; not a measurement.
{"formula": "Ca2FeO3Cl", "space_group": "P4/nmm", "property": "surface energy and band edges", "of": {"face": "(1 0 0)", "termination": "Ca2FeO3Cl, with Ca2FeO3Cl at 1.92 Å beneath it as cut"}, "method": {"name": "r²SCAN+U (U = 2.5 eV on Fe) on a slab, with HSE06 for the band edges that are marked so", "program": "dft", "known_error": "Magnets with a gap are untested, and on ten faces of other crystals ionisation energies were on average 0.8 eV too low in r²SCAN and 0.4 eV off in HSE06, and up to 1.7 and 1.1 too low. No slab in those tests had a U."}, "notes": ["The slab was started in the crystal's magnetic order, and no other was tried at the face.", "The band edges are the crystal's own, and leave out the face's states in the gap.", "The moments are sizes, for each element's outermost atoms, however deep those lie. Each is within a sphere whose radius is about 0.4 of its atom's shortest bond, so a change in that bond at the face changes the value by that alone.", "The cut breaks 15.2 Ca–O (2.42 to 2.73 Å), 7.6 Ca–Cl (2.94 Å) and 3.8 Fe–O (1.95 Å) bonds per nm², for the two new faces together.", "With a U, the d or f electrons at a face may have several states, and no other was sought.", "The slab is bare and stoichiometric. A learned potential (PET-OMat) chose its cut and starting positions, from which r²SCAN+U relaxed it, with its middle held. A reconstruction may have been missed.", "The remaining notes are on the crystal's structure and ground state.", "In our tests on oxides, the gap in r²SCAN with a U missed measured ones by 0.5 eV on average, and was about as often too wide as too narrow.", "r²SCAN+U can choose the wrong magnetic order, or give one to a crystal that really has none."], "caution": "Some of these results are doubtful; see the notes after them.", "structure": {"origin_choice": 2, "cell": {"a": 3.831, "c": 13.763}, "sites": [["Ca", "2c", 0.25, 0.25, 0.0934], ["Ca", "2c", 0.25, 0.25, 0.3376], ["Fe", "2c", 0.25, 0.25, 0.7945], ["O", "2c", 0.25, 0.25, 0.932], ["O", "4f", 0.75, 0.25, 0.2302], ["Cl", "2c", 0.25, 0.25, 0.5791]], "relaxed_in": "r²SCAN+U (U = 2.5 eV on Fe)", "starting_structure": "a measured one from the Crystallography Open Database", "slab": {"atoms": 140, "thickness_A": 19.2, "surface_cell": {"a": 7.66, "b": 13.76, "gamma": 90.0}}}, "values": {"surface_energy_J_per_m2": 0.87, "ionisation_energy_eV": 5.05, "electron_affinity_eV": 2.23, "ionisation_energy_hse06_eV": 5.64, "electron_affinity_hse06_eV": 1.76, "gap_at_face_eV": 2.65, "empty_surface_states_below_conduction_bottom_eV": 0.17, "tensile_surface_stress_averaged_over_directions_N_per_m": 1.7, "outer_atoms_move_out_from_slab_middle_A": {"Ca": {"least": -0.43, "greatest": -0.17}, "Fe": -0.08, "O": {"least": -0.54, "greatest": 0.08}, "Cl": 0.12}, "moment_within_spheres_of_topmost_atoms_μB": {"Fe": 3.7}, "their_moment_within_spheres_in_the_crystal_μB": {"Fe": 3.77}}, "ground_state": {"method": "r²SCAN+U", "program": "dft", "energy_above_hull_meV_per_atom": 6, "magnetic_order": "antiferromagnetic"}, "notes_on_the_results": {"notes": ["Relaxed in a learned potential, the crystal itself gains a little by distorting, which may have lowered this surface energy by up to 0.06 J/m²."]}, "run_times": {"this_property": ["The learned potential PET-OMat, first guess at the structure, which DFT may not use (28 atoms): 9 s on 4 vCPUs (Intel Xeon).", "The learned potential PET-OMat, screening and relaxations of candidate slabs, 6 runs: from 11 s (at most 96 atoms) to 8.2 min (at most 200 atoms, 9 faces) on 16 vCPUs, summing to 17 min.", "r²SCAN+U relaxation in a fixed cell, 8 runs (6 k-points, spin-polarised, cell with vacuum): from 81 s (84 atoms, 6 steps) to 8.4 min (168 atoms, 8 steps) on 16 vCPUs (AMD EPYC), summing to 36 min.", "r²SCAN+U single point, 15 runs (spin-polarised): from 13 s (28 atoms, 42 k-points) to 4.5 min (168 atoms, 6 k-points, cell with vacuum) on 16 vCPUs (AMD EPYC), summing to 26 min.", "r²SCAN+U single point with band energies, 4 runs (6 k-points, bands at 17 k-points, spin-polarised, cell with vacuum): from 7.5 min (140 atoms) to 14 min (168 atoms) on 16 vCPUs (AMD EPYC), summing to 43 min.", "r²SCAN+U single point with band energies (28 atoms, 16 k-points, bands at 1 k-point, spin-polarised): 20 s on 4 vCPUs (AMD EPYC).", "HSE06 single point with band energies (28 atoms, 16 k-points, bands at 1 k-point, spin-polarised): 32 s on 16 vCPUs (AMD EPYC).", "HSE06 single point, 4 runs (2 k-points, spin-polarised, cell with vacuum): from 3.8 min (84 atoms) to 6.0 min (112 atoms) on 16 vCPUs (AMD EPYC), summing to 19 min.", "Together these used 38 vCPU-hours.", "These runs were for 4 cuts of its faces together."]}}